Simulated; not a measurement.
{"property": "core-level binding energies and their shifts (XPS)", "surface": "Ir(111), with a quarter layer of O in fcc hollows (2×2)", "species": "BMe3 (trimethylborane), adsorbed whole. Its B is bonded to 1 O of the surface.", "structure_from": "r²SCAN+rVV10 in our DFT code relaxed it, after a search with a learned potential. It's the lowest structure found in which the adsorbate stays whole, and its reactions, which may lead lower, weren't searched for. In that functional it lies at -0.68 eV from the clean slab and the free adsorbate.", "series": ["Core levels after adsorption of compounds of B on Ir(111), with a quarter layer of O in fcc hollows (2×2), changing the ligands", "Core levels after adsorption of the compounds MMe3 on Ir(111), with a quarter layer of O in fcc hollows (2×2), changing the central atom M"], "slab": "The slab was cut from the bulk crystal, with 4 atomic layers. The lowest 2 are held at the bulk's places. Here its cell has 64 Ir, 4 O, B, 3 C and 9 H in all, on 1.02 nm², which makes 0.98 of the added species per nm².", "definition": "A binding energy is the energy that takes one electron out of that atom's core shell, with the other electrons relaxed and the nuclei held, as in the main line of an X-ray photoelectron spectrum (XPS). It counts from the Fermi level. For a shift from a gas, the clean face's work function is added. A shift is this line less the other, so that a positive one is a higher binding energy. Its initial-state part is the change in the depth of the shell's Kohn–Sham level without a hole, and its final-state part is the rest, which is negative where the hole is better screened. Satellites, multiplets and vibrations are left out.", "method": "Plane-wave PAW DFT in VASP 6.6.1, in r²SCAN, RPBE and PBEsol, all on that one structure, with a cutoff of 450 eV, real-space projectors, Gaussian smearing of 0.15 eV, a shifted 3×3 mesh, and the Coulomb kernel cut off across the vacuum. The PAW files are Ir, O, B, C and H. Each energy is the difference of two self-consistent total energies, with and without the hole (ΔSCF). The hole is spherical and has no spin, and the rest of the core is frozen. The runs have no spin. The electron goes to the Fermi level. Our own classical correction, for a charge and its mirror image with the calculated dipole, takes out the repulsion of the hole's periodic images. Charges are Bader's, from critic2, and count the hole's own. They're only a rough guide to a shift, since a hole makes its atom's basin swell, and the border between two atoms of one element moves easily. So a species' gain of Bader electrons overstates what the hole draws from the slab, most of all where its atom is bonded to the surface. A bond here is a distance within about 0.4 Å of the sum of two covalent radii.", "scale": "The calculation gives only differences, so each functional is made to match one measured line of each element, which no shift depends on: B 1s at 199.98 eV in BCl3 gas (as given by Beach, 1985); C 1s at 290.84 eV in CH4 gas (as given by Wang and Chong, 2025); O 1s at 539.9 eV in H2O gas (as given by Ozaki et al., 2016); Ir 4f7/2 at 60.8 eV from the Fermi level in iridium (as given by the X-Ray Data Booklet).", "known_errors": "Our lab check was on faces of metals, clean and with atoms or small molecules. r²SCAN missed 19 measured shifts of the substrate's own top atoms by 0.07 eV on average, or 20% of their mean size (RPBE by 0.06 eV and PBEsol by 0.06 eV), and by 0.1 at most, and had the right sign in 15 of the 15 of 0.2 eV or more. It missed 34 binding energies by 0.20 eV on average, or 0.05% (RPBE by 0.26 eV and PBEsol by 0.27 eV), and by 0.7 at most. In a change of those from one species or surface to another it missed by 0.29 eV, or 23% of the changes' mean size. That met our own marks. It had no case like this one, with such a species on this sort of substrate, so these values' errors may be larger. On the molecules by which we chose the PAW files, r²SCAN's shifts differed on average from those of all-electron PySCF, whose whole core relaxes, by 0.10 eV for B (3%; 5 molecules; 0.12 eV in the final-state part alone), 0.05 eV for C (1%; 10 molecules; 0.03 eV in the final-state part alone) and 0.03 eV for O (2%; 8 molecules; 0.05 eV in the final-state part alone). No all-electron calculation has tested the frozen core of Ir. In tests on Al, Cu or Ru, a line moved by 0.02 eV on average and 0.07 at most with the holes twice as far apart, at the same coverage (6 holes, in PBEsol); by 0.01 eV on average and 0.02 at most with a finer k-mesh (6 holes, in PBEsol); by 0.04 eV on average and 0.14 at most with a cutoff of 600 eV and exact projectors (6 holes, in r²SCAN). At the top of a tall species the holes' distance moved one by 0.11 eV. No thicker slab of a metal was tested. No shift of a surface species from a free molecule was checked against measurements, and such a one also has the error of the face's vacuum level. The lines are for this coverage, and include the field of the species in the other cells. In three PBEsol tests outside metals, a quarter of the coverage moved a line by 0.14 to 0.37 eV, or 14 to 27% of the species' change to the vacuum level. A line also depends on its structure: bonds 0.02 Å shorter moved one molecule's Hf 4f by 0.22 eV.", "substrate": {"about": "Its own lines are of a hole in a supercell of 64 atoms of the bulk crystal, at the slab's calculated lattice. The scales' crystals have lattices of their own, so even a pure metal's line can differ a little from the one that sets its scale.", "binding_energy_eV": {"Ir 4f7/2": {"r²SCAN": 60.81, "RPBE": 60.81, "PBEsol": 60.81}}, "clean_face's_work_function_eV": {"r²SCAN": 5.71, "RPBE": 5.47, "PBEsol": 5.73}, "work_function_with_the_species_in_r²SCAN_eV": 5.96}, "lines": [{"line": "B 1s", "atom": "B1", "which_is": "B in BMe3, bonded to 3 C, and to O of the surface", "atoms_like_it_with_itself": 1, "bond_lengths_ang": {"C": [1.61, 1.61, 1.61], "surface O": [1.67]}, "height_over_the_clean_face's_outermost_heavy_atom_ang": 1.7, "binding_energy_eV": {"r²SCAN": 187.52, "RPBE": 187.94, "PBEsol": 187.81}, "shifts": [{"from": "free BMe3's B bonded to 3 C", "eV": {"r²SCAN": -2.69, "RPBE": -2.76, "PBEsol": -2.62}, "initial-state_part_in_r²SCAN_eV": 0.0, "final-state_part_in_r²SCAN_eV": -2.69}], "in_r²SCAN": {"bader_charge_without_and_with_the_hole_e": [2.01, 0.38], "species'_gain_of_bader_electrons_with_the_hole": 0.53, "correction_for_the_hole's_images_already_included_eV": -0.09}}, {"line": "C 1s", "atom": "C2", "which_is": "C in BMe3, bonded to 3 H and B", "atoms_like_it_with_itself": 3, "bond_lengths_ang": {"H": [1.09, 1.1, 1.1], "B": [1.61]}, "height_over_the_clean_face's_outermost_heavy_atom_ang": 2.0, "binding_energy_eV": {"r²SCAN": 281.87, "RPBE": 282.04, "PBEsol": 281.95}, "shifts": [{"from": "free BMe3's C bonded to 3 H and B", "eV": {"r²SCAN": -2.3, "RPBE": -2.37, "PBEsol": -2.26}, "initial-state_part_in_r²SCAN_eV": -0.08, "final-state_part_in_r²SCAN_eV": -2.22}], "in_r²SCAN": {"bader_charge_without_and_with_the_hole_e": [-0.59, -1.33], "species'_gain_of_bader_electrons_with_the_hole": 0.27, "correction_for_the_hole's_images_already_included_eV": -0.14}}, {"line": "O 1s", "atom": "O3", "which_is": "surface O bonded to 3 Ir, and to B of the species", "atoms_like_it_with_itself": 1, "bond_lengths_ang": {"Ir": [2.06, 2.07, 2.07], "species B": [1.67]}, "height_over_the_clean_face's_outermost_heavy_atom_ang": 0.0, "binding_energy_eV": {"r²SCAN": 530.59, "RPBE": 530.75, "PBEsol": 530.99}, "in_r²SCAN": {"bader_charge_without_and_with_the_hole_e": [-0.97, -0.73], "correction_for_the_hole's_images_already_included_eV": 0.0}}], "agreement_of_the_functionals": {"shifts_whose_sign_they_agree_on": 2, "shifts_whose_sign_they_disagree_on": 0, "their_mean_span": "0.12 eV, or 5% of the shifts' mean size"}, "clean_face's_top_atoms'_binding_energies_in_r²SCAN_eV": ["O bonded to 3 Ir, 0.0 Å deep: 530.22"], "structure": {"about": "In Å, with z along the outward normal. The atoms with lines are numbered, and the rest of the species and the slab's nearest atoms follow.", "cell_ang": [[10.844, 0.0, 0.0], [-5.422, 9.391, 0.0], [0.0, 0.0, 21.0]], "atoms": ["B1 0.00 0.00 0.00", "C2 -0.33 1.54 0.34", "O3 0.02 0.01 -1.67", "C -1.18 -1.05 0.32", "H -1.40 -1.06 1.39", "H -0.92 -2.08 0.04", "H -2.12 -0.79 -0.19", "H -0.24 1.71 1.42", "H 0.38 2.23 -0.14", "H -1.34 1.83 0.05", "C 1.49 -0.49 0.35", "H 2.26 0.24 0.07", "H 1.74 -1.45 -0.14", "H 1.59 -0.66 1.43", "Ir 0.02 -1.64 -2.92", "Ir -1.41 0.83 -2.92", "Ir 1.44 0.83 -2.92", "Ir -2.68 -1.55 -2.96", "Ir 0.02 3.13 -2.96", "Ir 2.72 -1.55 -2.96", "Ir -1.28 -3.87 -2.90", "Ir -2.69 3.07 -2.90", "Ir 4.02 0.83 -2.89"]}, "run_times": ["the ground state of a slab in VASP, in PBEsol and then RPBE and then r²SCAN (81 atoms): 2,285 s on 16 vCPUs (AMD EPYC).", "a core hole of a slab in VASP, in PBEsol and then RPBE and then r²SCAN, 3 runs (81 atoms): 2,270 to 3,259 s each on 16 vCPUs (AMD EPYC)."]}